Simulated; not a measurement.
{"formula": "BaSrMg", "space_group": "Pnma", "property": "orbital make-up of the electronic states", "method": {"name": "r²SCAN, with Löwdin's projections of the states", "program": "our DFT code", "known_error": "In our tests on 61 crystals, our DFT code and VASP agreed within 0.05 eV on a centre and 1 point on a share nine times in ten, but another choice of orbitals often changes a share by 10 to 60% of itself, and typically moves a centre by 0.1 eV, or by 0.3 for an early metal's d and 0.7 for a metal's p."}, "notes": ["Our DFT code projects the states on free atoms' orbitals, made orthogonal by Löwdin's method, and our own script averages over energy, so counts and shares are approximate."], "caution": "Some of these results are doubtful; see the notes after them.", "values": {"filled_shells": null, "shares_at_the_fermi_level_percent": null}, "structure": {"cell": {"a": 8.661, "b": 4.266, "c": 15.188}, "sites": [["Ba", "4c", 0.1287, 0.25, 0.1068], ["Sr", "4c", 0.1191, 0.25, 0.3854], ["Mg", "4c", 0.1271, 0.25, 0.7541]], "relaxed_in": "r²SCAN", "starting_structure": "a calculated one from the Alexandria database"}, "ground_state": {"method": "r²SCAN", "program": "our DFT code", "energy_above_hull_meV_per_atom": 33, "magnetic_order": "ferromagnetic", "kind_of_order_is_decided_in_this_method": false}, "notes_on_the_results": {"notes": ["A run for this analysis departs from the ground state's: a moment differs by 0.21 μB. So one of the two isn't converged, or they are in different states. For that reason its figures, which follow, don't count as the crystal's values. Filled states per atom, of the shells that this analysis covers, with their centre, and in brackets their mean energies around the 10% and the 90% mark: Ba 5p, 6.0 electrons at −14.41 eV (−14.58 to −14.30). Energies are from the Fermi level, and states are counted down to −17 eV. A shell may have gaps between its marks, and a little weight in a distant band can pull either one far out.", "A run for this analysis departs from the ground state's: a moment differs by 0.21 μB. So one of the two isn't converged, or they are in different states. For that reason its figures, which follow, don't count as the crystal's values. States at the Fermi level, per eV and per atom of each element: Ba 5d 1.092 and Sr 4d 0.789. So the states there are 43% Ba 5d, 31% Sr 4d and 26% in other orbitals. The d shells of Ba and Sr are wide enough to take in part of their neighbours' states, so their shares can be too high. All the states, of both spins, per eV and atom: 0.848 at the Fermi level. Below it they average 1.191 over 0.3 eV and 0.791 over 1.5 eV, and above it 0.912 and 1.152. Within 1.5 eV of the Fermi level, and averaged over about 0.1 eV, that density is highest (1.51) at +1.35 eV. It is lowest (0.34) at the lower end of that range.", "The remaining notes are on the crystal's structure and ground state.", "The magnetic order is undecided, since a rougher run with opposed spins, which are slight within the atomic spheres, ended near or below parallel spins and wasn't followed up. DFT often gives a metal weak moments that the real one lacks, so this one's may not be real."]}, "run_times": {"this_property": ["Our DFT code, r²SCAN single point with density of states, 4 runs (12 atoms, 640-point k-mesh for the density of states, spin-polarised): from 2.7 min (96 k-points) to 11 min (364 k-points) on 16 vCPUs, summing to 22 min.", "Of these, the runs added for the analysis of the shells (methods run: r²SCAN) used 3.8 vCPU-hours.", "Of these, the runs added for the analysis of the Fermi level (methods run: r²SCAN) used 2.0 vCPU-hours.", "A calculation may also rest on runs that weren't added for it."]}}